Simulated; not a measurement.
{"step": "NH3* + Cl* → NH2* + HCl*", "face": "RhAl(110)", "about": "Part of a network of reactions for the thermal atomic layer deposition of RhAl on itself. The slab was cut from the crystal at rev-vdW-DF2's lattice (a = 2.990 Å), and is 6.4 Å thick, with its lowest 50% of atoms held and Al and Rh outermost. In rev-vdW-DF2 it had the lowest surface energy of 8 endings of 5 low-index faces that aren't polar, each in its smallest cell, at chemical potentials midway between those of the film's equilibria with its two neighbouring solids. In rev-vdW-DF2's tests of this slab with Cl, CO and an adatom, a finer k-mesh than the energies' moved an energy of adsorption by up to 0.04 eV (2.3%), a wider cell (where the site was the same) by 0.009 eV (0.5%), and more held layers by 0.06 eV (3.7%), where the percentages are of those energies' mean size.", "method": "Plane-wave PAW DFT in our DFT code. rev-vdW-DF2 made the structures and vibrations, from starts that learned potentials proposed, and r²SCAN+rVV10, optB88-vdW and RPBE are single points on those structures. optB88-vdW is close kin to rev-vdW-DF2, so their agreement shows little, and RPBE has no dispersion, so it binds large fragments too weakly. A star marks what is adsorbed. Each fragment is alone in its cell on a clean face, where a film that grows is crowded and rough. Energies are electronic, with no zero-point energy unless they say so. The slab is Al32Rh32, with its lowest 32 atoms held, in a cell of 1.01 nm² by 22.5 Å, with a dipole correction. Its k-mesh is 2×2 shifted for structures and 3×3 for energies, which are extrapolated from a Gaussian smearing of 0.2 eV. Each energy had a search for lower electronic states. rev-vdW-DF2's also tested for a magnet, and the other methods have spin only where it found one. Wavenumbers are with the slab held still, so by the reduced mass the stretch of a bond to one of its atoms is too low, by up to about half where that atom is much the lighter. Reactants and products are each at their lowest found, and apart, from runs that aren't among those timed here. Atoms count as bonded within 1.22 times the sum of their covalent radii plus 0.1 Å, and hollows of different stacking aren't told apart.", "search": "The learned potential PET-MAD began 18 scans and 40 guesses with the bonds half made, and refined the lowest, which it also tried at 24 other places. Another learned potential climbed from 32 copies of the lowest tops. DFT tried 2 of the lowest paths, and a lower one may exist. Moves between sites and conformers are taken to be faster than the step. One calculator jumped between all these structures, which is the likely cause of any warning on its trajectory's energy.", "known_errors": ["Against 15 barriers of small molecules on Ru, Rh, Ir and NiAl, derived from measurements (three are those of functionals that match molecular beams, one of them RPBE), the mean absolute error was 0.41 eV (46% of the mean size) in rev-vdW-DF2, 0.50 (55%) in r²SCAN+rVV10, 0.35 (39%) in optB88-vdW and 0.16 (18%) in RPBE. On average rev-vdW-DF2 put the 7 from the gas 0.56 eV (77%) too low, the 5 splittings on the surface 0.29 eV (31%) too low and the 3 recombinations 0.28 eV (22%) too high. In rev-vdW-DF2, 29 differences between them of over 0.2 eV (0.87 on average) were 58% off, and 86% had the right sign. So rev-vdW-DF2 missed our pass mark (0.2 eV and 25%, with differences under 50% off and 85% right in sign). RPBE met it. Trends between faces are barely tested. No measured case had a halogen, a precursor or a large ligand, or was on Mo or a silicide.", "A random 162 steps were searched again on PET-MAD alone, about three times as hard and from another seed. In rev-vdW-DF2 its top was over 0.1 eV lower (about 14% of a typical barrier) in 24, and that much higher in 11. Only 10 of the lower ones were converged saddles that lead to the products, and those were at most 0.5 eV lower.", "As a test of the program alone, VASP made r²SCAN+rVV10 single points on the same structures for 1099 steps of smaller fragments without spin. Its barriers differed from our DFT code's by a mean 0.004 eV (0.6% of their mean size), and by at most 0.03."], "outcome": "On the lowest proposed path DFT couldn't converge this step's saddle, so the barrier is only an estimate, which may be too high or too low. The top is no stationary point: DFT relaxed it with its reacting coordinates held where PET-MAD's path was highest, and with springs on any other bond within the adsorbate that was about to part. ", "reaction_energy_eV": {"rev-vdW-DF2": 1.39, "r²SCAN+rVV10": 1.6, "optB88-vdW": 1.32, "RPBE": 1.24, "range": "0.36 eV, 26% of their mean size (0.28 eV without RPBE)", "signs": "agree"}, "in_rev-vdW-DF2": {"apart": {"NH3*": "N to 1 Rh", "Cl*": "Cl to 1 Al and 2 Rh", "HCl*": "no bond to the slab", "NH2*": "N to 1 Al and 1 Rh"}, "at_the_top": {"bonds_to_the_slab_Å": {"N1–Al(s)": [2.03], "N1–Rh(s)": [2.34], "Cl5–Rh(s)": [2.65]}, "own_bonds_Å": {"N1–H2": 1.02, "N1–H3": 1.03, "H4–Cl5": 1.42}, "bader_charge_e": -0.68, "bader_charges_e": {"N1": -1.34, "H2": 0.36, "H3": 0.36, "H4": 0.37, "Cl5": -0.43}, "work_function_eV": {"clean": 5.05, "with_it": 4.63}, "d_band_centre_of_the_bonded_atoms_when_clean_eV": -1.61, "largest_move_of_a_slab_atom_Å": 0.17, "wavenumbers_cm-1": "309i 55 101 147 184 294 508 558 689 894 993 1368 1477 3287 3409"}}, "run_times": ["a search for a fragment's poses with the learned potential PET-MAD (68 atoms): 73 s on 16 vCPUs (AMD EPYC).", "a search for a step's saddles with the learned potential PET-MAD (69 atoms): 2,162 s on 16 vCPUs (Intel Xeon).", "rev-vdW-DF2 search for a saddle and its ends in our DFT code, with the learned potential PET-MAD choosing the steps, 2 runs (69 atoms): 685 to 1,150 s each on 16 vCPUs (Intel Xeon).", "rev-vdW-DF2 relaxation of a slab in our DFT code (64 atoms): 21 s on 16 vCPUs (AMD EPYC).", "rev-vdW-DF2 single point on a slab in our DFT code, with a search for lower electronic states, 3 runs (64 to 69 atoms): 12 to 222 s each on 16 vCPUs (AMD EPYC, Intel Xeon).", "r²SCAN+rVV10 single point on a slab in our DFT code, with a search for lower electronic states, 2 runs (64 to 69 atoms): 55 to 83 s each on 16 vCPUs (AMD EPYC).", "optB88-vdW single point on a slab in our DFT code, with a search for lower electronic states, 2 runs (64 to 69 atoms): 19 to 34 s each on 16 vCPUs (AMD EPYC).", "RPBE single point on a slab in our DFT code, with a search for lower electronic states, 2 runs (64 to 69 atoms): 16 to 31 s each on 16 vCPUs (AMD EPYC).", "searches for saddles and their ends with a learned potential, and not DFT (69 atoms): 25 s on one shared H100.", "rev-vdW-DF2 force constants of an adsorbate by finite differences in our DFT code (69 atoms): 677 s on 16 vCPUs (Intel Xeon)."]}